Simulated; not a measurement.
{"formula": "BaSrNiIr", "space_group": "R3m", "property": "magnetic ground state among collinear orders", "method": {"name": "r²SCAN+rVV10", "program": "dft", "known_error": "On metals with no moment on V to Ni or in an f shell in our tests, it told rightly whether a magnet has a net moment or is an antiferromagnet in 4 of 7, gave moments to 7 of 18 that have no magnetic order, and made weak magnets' moments several times too large. Its competing phases and elements may have used any of our builds. Put on one zero, their energies agreed within 0.13 meV per atom in nine of ten, but about one magnetic run in fifty ended in another state."}, "notes": ["The moments are spins alone, and a site's is that within a sphere whose radius is about 0.4 of its atom's shortest bond."], "caution": "Some of these results are doubtful; see the notes after them.", "structure": {"cell": {"a": 4.205, "c": 24.865}, "sites": [["Ba", "3a", 0, 0, 0], ["Sr", "3a", 0, 0, 0.1618], ["Ni", "3a", 0, 0, 0.4176], ["Ir", "3a", 0, 0, 0.7498]], "relaxed_in": "r²SCAN+rVV10", "starting_structure": "a calculated one from the Alexandria database"}, "values": {"magnetic_order": "antiferromagnetic", "kind_of_order_is_decided_in_this_method": true, "net_moment_μB_per_formula_unit": 0.0, "site_moments_μB": {"Ba": [0.01, -0.01], "Sr": [0.01, -0.01], "Ir": [0.01, -0.01]}, "list_of_orders": [{"order": "the ground state's order (spins opposed in 2/3 of the Ir–Ir pairs at 4.21 Å)", "energy_meV_per_magnetic_atom": -4.9}, {"order": "spins opposed in 2/3 of the Ni–Ni pairs at 4.21 Å", "energy_meV_per_magnetic_atom": -2.8}, {"order": "parallel spins", "energy_meV_per_magnetic_atom": 0}]}, "ground_state": {"method": "r²SCAN+rVV10", "program": "dft", "energy_above_hull_meV_per_atom": 13}, "notes_on_the_results": {"notes": ["By their coarse meshes of k-points, the list's energies can be several meV off.", "Spins are opposed in 2/3 of the Ir–Ir pairs at 4.20 Å. Each spin is spread over several atoms or lies between them. The spin density's absolute value adds up to 0.47 μB per formula unit, and the moments within atomic spheres, without their signs, to 0.03. The state that counts as parallel spins has a net moment of 0.60 μB per formula unit. DFT often gives a metal weak moments that the real one lacks, so this one's may not be real.", "This is the lowest state found from 11 collinear starts. The list's distances and energies, per Ir, are from rougher runs with fewer k-points, on the structure relaxed from parallel spins. With the two compared states relaxed and with the full k-points, this state lies 6.7 meV per Ir below parallel spins. Most of the moment lies outside the spheres of the atoms that count as magnetic, so these energies aren't couplings between those atoms' spins. The list leaves out the starts that lost their opposed spins, or that were compared only on other k-points, and some higher states. On the structure relaxed from parallel spins, this order lies 5.3 meV per Ir below them with the full k-points, and 5.3 below them with a finer mesh.", "In its magnetic order, a distortion strains the crystal by up to 1.4% and shifts atoms by up to 0.05 Å, which is averaged out in the structure that is given.", "Its bands and formation energy have no values with spin–orbit coupling, since the run with it ended with other moments than the run without, which may or may not be the coupling's doing."]}}